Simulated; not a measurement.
{"formula": "Ru2TaAl", "space_group": "Fm-3m", "property": "orbital make-up of the electronic states", "method": {"name": "r²SCAN, with Löwdin's projections of the states", "program": "our DFT code", "known_error": "In our tests on 61 crystals, our DFT code and VASP agreed within 0.05 eV on a centre and 1 point on a share nine times in ten, but another choice of orbitals often changes a share by 10 to 60% of itself, and typically moves a centre by 0.1 eV, or by 0.3 for an early metal's d and 0.7 for a metal's p."}, "notes": ["Our DFT code projects the states on free atoms' orbitals, made orthogonal by Löwdin's method, and our own script averages over energy, so counts and shares are approximate.", "A shell's centre is the mean energy of the middle 80% of its filled states, over all its element's atoms, and its marks are the means around their 10% and 90% points. Its count includes its share of the bonds, so a formally empty shell has one too.", "Energies are from the Fermi level, and states are counted down to −12 eV, or −17 for Ta 5d and Al 3p. A shell may have gaps between its marks, so its centre is a mean and needn't be a level. Weight in a distant band can pull a mark far out, and the centre too.", "Densities of states are of both spins, and are converged to about 5%, except beside narrow peaks and in dips. Those at the Fermi level are averaged over about 0.1 eV, so beside a steep edge they take in its tail.", "The rest of the states lies in shells that aren't named, such as most elements' outer s, or in no orbital, as between the atoms. Most metals' empty p shells aren't projected on, so their neighbours' counts and shares take in part of that weight.", "These states are calculated without spin–orbit coupling, which would split Ta 5d."], "caution": "The crystal's structure or ground state is in some doubt; see the notes after the results.", "structure": {"cell": {"a": 6.147}, "sites": [["Ru", "8c", 0.25, 0.25, 0.25], ["Ta", "4a", 0, 0, 0], ["Al", "4b", 0.5, 0.5, 0.5]], "relaxed_in": "r²SCAN", "starting_structure": "a calculated one from the Open Quantum Materials Database"}, "values": {"filled_shells": {"Ru 4d": {"electrons_per_atom": 7.4, "centre_eV": -3.12, "lower_mark_eV": -5.2, "upper_mark_eV": -1.4}, "Ta 5d": {"electrons_per_atom": 3.7, "centre_eV": -3.67, "lower_mark_eV": -6.0, "upper_mark_eV": -1.7}, "Al 3p": {"electrons_per_atom": 2.2, "centre_eV": -4.0, "lower_mark_eV": -6.3, "upper_mark_eV": -1.4}}, "states_at_the_fermi_level_per_eV_per_atom": 0.01, "mean_states_per_eV_per_atom_in_ranges_from_the_fermi_level": {"−1.5 to 0 eV": 0.45, "−0.3 to 0 eV": 0.019, "0 to 0.3 eV": 0.016, "0 to 1.5 eV": 0.59}, "shares_at_the_fermi_level_percent": {"Ta 5d": 60, "Ru 4d": 32, "Al 3p": 2, "the rest": 6}, "states_at_the_fermi_level_per_eV_per_atom_of_its_element": {"Ru 4d": 0.007, "Ta 5d": 0.025, "Al 3p": 0.001}}, "ground_state": {"method": "r²SCAN", "program": "our DFT code", "energy_above_hull_meV_per_atom": 0, "magnetic_order": "none"}, "notes_on_the_results": {"notes": ["Within 1.5 eV of the Fermi level the density of states, per eV and atom and averaged over about 0.1 eV, is highest (1.55) at +1.30 eV. Within 1.5 eV of the Fermi level it is lowest (0.007) at +0.05 eV.", "The remaining notes are on the crystal's structure and ground state.", "The ground state's bands, in r²SCAN, touch or overlap only slightly, and that functional can close a real gap."]}, "run_times": {"this_property": ["Our DFT code, r²SCAN single point with density of states (4 atoms, 10×10×10 k-mesh, 19×19×19 k-mesh for the density of states): 12 s on 4 vCPUs (AMD EPYC)."]}}